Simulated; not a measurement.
{"film": "amorphous In–Zn oxide (In:Zn = 1:3)", "defect": "one added H", "method": "Plane-wave PAW DFT in VASP 6.6.1, with the potentials In_d, Ga_d_GW, Zn, O and H, at 450 eV, in a periodic amorphous cell of about 72 metal atoms, made self-consistent at the one k-point (¼, ¼, ¼). Each run begins with a rough one in PBEsol, which in a charged cell gives a BRMIX warning, as it starts from neutral atoms. Every run is a single point at a structure that r²SCAN relaxed in our DFT code, in a cell that a learned potential had quenched. A defect's structure is a minimum from a search about one site. It needn't be the lowest there, nor its charge the stable one. The cell has one defect for about 100 O, and a uniform background cancels any charge. Its O are matched to the perfect film's by the least movement, which also names any vacant site, and a distance from the defect is from the nearest of that site and its H. The O K edge is the absorption of X-rays by one O's 1s electron, in the dipole approximation, as the mean of three polarisations. The cell is made self-consistent, without spin, with a whole 1s electron or half of one taken from that O and from the cell, in the meta-GGA r²SCAN or LAK. With that density held, the empty levels are found at four special k-points. A line's energy is its level, plus the cost in total energy of the whole hole in the same functional, plus one constant for each method, which puts crystalline ZnO's highest peak at 537.6 eV, the median of seven published spectra, which span 1.1 eV. Lines are Gaussians, 1 eV wide at half height, and there are no vibrations or excitations of a second electron. Everything is for 528 to 548 eV. The edge is where the cross-section first reaches 0.25 Mb, the mean energy is weighted by it, and a peak is a maximum that stands out by 3% of the highest. An initial-state shift is the depth of r²SCAN's 1s level with no hole, less the mean in the perfect cell. For that, the levels of the half of the atoms that lie furthest from the defect are aligned with the perfect cell's. The O is the hydroxyl's, or at a vacancy the one within 4 Å whose level the vacancy changes most, up or down. It's compared with the O at the same site of the perfect film. A film's spectrum would be the mean over all its O. The initial-state shifts aren't corrected for the charged defect's periodic images or background. In, Ga and Zn count as bonded to O within 2.65, 2.35 and 2.5 Å, and to H within 2.45, 2.2 and 2.25, and H to O within 1.3.", "film's_making": "The film is modelled by 7 cubic, periodic and stoichiometric cells of 153 atoms, with no surface and no hydrogen of their own. A learned potential cooled each from a melt, at 30 K/ps from 1,900 to 700 K, at no pressure. Most compositions were cooled more slowly, but those like this one then tend to crystallise. 3 more of this film's cells were dropped for beginning to crystallise. r²SCAN relaxed the cells to zero pressure, though a cube keeps a shear stress of about 1 GPa, and aged them: it put a vacancy (neutral, and +2) or a proton at each O, or a hydride beside each metal atom, relaxed, undid that and relaxed again, and kept any form that was over 0.04 eV lower with no O–O or metal–metal bond. A wider search can still find lower ones. A sputtered or ALD film isn't made so, and its structure may differ.", "known_errors": "At three sites in r²SCAN with a whole hole, a 3×3×3 mesh in place of the four k-points changed the cross-section by 1% on average, and moved the edge and peaks by at most 0.1 eV, though a faint peak can come or go. No larger cell was tried, and no second code has repeated a spectrum.", "lab_check": "Six measured peaks of crystalline β-Ga₂O₃, In₂O₃ and Mg(OH)₂ were compared with our nearest ones. On the scale that we had fixed beforehand, from the highest peaks of ZnO and MgO, r²SCAN's with a whole hole were 1.0 eV off on average, or 30% of the peaks' spacing, which misses our bar of 15%. That matched different peaks of MgO, so after seeing the spectra we set the scale here on ZnO alone. On it the miss is 0.5 eV (15%) with a whole hole in either functional, which is no fresh test. Half a hole does as well on the oxides, but gives no separate first peak in the hydroxide. The heights weren't checked, and we found no measured spectrum of a film like these or of a defect.", "series": "O K edges: added H atoms in amorphous In–Zn oxide (In:Zn = 1:3)", "cell": {"name": "cell 7, site 131", "atoms_with_no_defect": "In18 Zn54 O81", "side_Å": 12.42, "film's_density_g/cm³": 6.03}, "charge": "+1", "hydrogen_is": "a hydroxyl", "atoms_within_4_Å_of_the_defect_or_described_below,_by_their_numbers_in_this_cell,_xyz_in_Å": "H 153: 0.00 0.00 0.00; O 86: 0.28 -0.68 -0.64; O 141: -0.95 -0.11 1.67; Zn 60: -2.24 0.55 0.34; In 11: -1.00 -2.21 0.56; In 15: 2.18 -1.23 0.06; In 13: -0.99 -0.69 -2.43; O 122: -2.38 -1.08 -0.84; O 127: 2.28 0.27 1.51; In 1: 0.69 1.19 2.48; O 151: -1.65 2.24 -0.62; O 131: 0.06 0.97 -2.92; O 90: 0.98 -2.58 1.42; Zn 65: 1.97 1.21 -2.18; O 74: 0.35 3.15 1.55; O 111: 2.98 -0.44 -1.86; Zn 53: -0.87 2.64 -2.37; Zn 35: 1.28 3.47 -0.13; O 106: 2.69 2.58 -0.97; O 112: -0.29 -2.59 -2.87", "about_this_form": ["A wider search in r²SCAN has since found a lower form at this site and charge."], "O": "atom 86", "is": "a hydroxyl's O", "neighbours_(and_how_many_O_each_metal_has)": "In at 2.10 Å (6 O), In at 2.20 Å (5 O), In at 2.32 Å (6 O); H at 0.973 Å", "from_the_defect_Å": 0.97, "in_the_perfect_film": "In at 2.03 Å (6 O), In at 2.07 Å (5 O), In at 2.10 Å (6 O)", "moved_from_there_Å": 0.22, "initial-state_shift_in_r²SCAN_eV": 1.06, "of_which_the_change_from_the_perfect_film_eV": 1.86, "absorption_in_the_perfect_film": {"cross-section_in_Mb_at_every_0.5_eV_from_528_eV": {"r²SCAN, whole hole": "0.00 0.00 0.00 0.01 0.02 0.07 0.15 0.28 0.51 0.72 0.77 0.77 0.77 0.68 0.56 0.48 0.45 0.45 0.51 0.64 0.84 0.99 0.97 0.90 0.78 0.62 0.46 0.35 0.32 0.34 0.35 0.34 0.32 0.30 0.30 0.32 0.35 0.37 0.37 0.36 0.33", "r²SCAN, half a hole": "0.00 0.00 0.01 0.03 0.07 0.12 0.21 0.36 0.55 0.68 0.77 0.86 0.86 0.73 0.62 0.55 0.49 0.49 0.56 0.72 0.90 1.01 1.12 1.17 1.05 0.84 0.63 0.49 0.45 0.45 0.42 0.38 0.35 0.35 0.35 0.37 0.40 0.43 0.43 0.39 0.36", "LAK, whole hole": "0.00 0.00 0.00 0.01 0.03 0.07 0.15 0.28 0.49 0.68 0.74 0.75 0.76 0.68 0.54 0.46 0.44 0.43 0.48 0.62 0.81 0.96 0.93 0.86 0.75 0.61 0.45 0.35 0.31 0.33 0.35 0.34 0.31 0.28 0.30 0.32 0.35 0.36 0.36 0.35 0.33"}, "peaks_in_eV_(and_Mb)": {"r²SCAN, whole hole": "533.0 (0.77), 538.6 (1.00), 542.9 (0.35), 547.1 (0.37)", "r²SCAN, half a hole": "533.7 (0.88), 539.4 (1.17), 546.8 (0.44)", "LAK, whole hole": "533.9 (0.76), 538.6 (0.97), 543.0 (0.35), 546.4 (0.36)"}, "edge_eV": {"r²SCAN, whole hole": 531.41, "r²SCAN, half a hole": 531.17, "LAK, whole hole": 531.41}, "mean_energy_eV": {"r²SCAN, whole hole": 538.51, "r²SCAN, half a hole": 538.63, "LAK, whole hole": 538.53}}, "absorption_with_the_defect": {"cross-section_in_Mb_at_every_0.5_eV_from_528_eV": {"r²SCAN, whole hole": "0.00 0.00 0.00 0.00 0.00 0.00 0.00 0.00 0.01 0.04 0.10 0.21 0.42 0.79 1.14 1.22 1.16 1.03 0.79 0.65 0.61 0.61 0.63 0.72 0.93 1.16 1.12 0.90 0.74 0.60 0.43 0.33 0.31 0.30 0.28 0.30 0.33 0.35 0.36 0.38 0.41", "r²SCAN, half a hole": "0.00 0.00 0.00 0.00 0.00 0.00 0.00 0.01 0.03 0.06 0.12 0.21 0.37 0.58 0.76 0.90 1.01 0.99 0.86 0.76 0.72 0.66 0.64 0.72 0.96 1.25 1.36 1.35 1.18 0.86 0.61 0.51 0.45 0.38 0.37 0.38 0.39 0.40 0.41 0.46 0.50", "LAK, whole hole": "0.00 0.00 0.00 0.00 0.00 0.00 0.00 0.00 0.01 0.04 0.10 0.20 0.39 0.73 1.11 1.23 1.15 1.04 0.83 0.66 0.59 0.58 0.60 0.65 0.83 1.08 1.12 0.92 0.75 0.62 0.46 0.35 0.31 0.30 0.29 0.30 0.32 0.34 0.35 0.36 0.39"}, "peaks_in_eV_(and_Mb)": {"r²SCAN, whole hole": "535.4 (1.22), 540.6 (1.18)", "r²SCAN, half a hole": "536.2 (1.02), 541.2 (1.37)", "LAK, whole hole": "535.4 (1.23), 540.8 (1.14)"}, "edge_eV": {"r²SCAN, whole hole": 533.61, "r²SCAN, half a hole": 533.66, "LAK, whole hole": 533.67}, "mean_energy_eV": {"r²SCAN, whole hole": 539.46, "r²SCAN, half a hole": 540.07, "LAK, whole hole": 539.48}}, "change_from_the_perfect_film_eV": {"edge": {"r²SCAN, whole hole": 2.2, "r²SCAN, half a hole": 2.49, "LAK, whole hole": 2.26}, "mean energy": {"r²SCAN, whole hole": 0.94, "r²SCAN, half a hole": 1.44, "LAK, whole hole": 0.95}}, "run_times": ["r²SCAN ground state, with core levels and field gradients, in VASP, 2 runs (153 to 154 atoms): 355 to 466 s each on 16 vCPUs (AMD EPYC, Intel Xeon).", "r²SCAN single point with a core hole, and its absorption at that density, in VASP, 2 runs (153 to 154 atoms): 986 to 1,711 s each on 16 vCPUs (Intel Xeon).", "r²SCAN single point with half a core hole, and its absorption at that density, in VASP, 2 runs (153 to 154 atoms): 1,390 to 1,640 s each on 16 vCPUs (AMD EPYC, Intel Xeon).", "LAK single point with a core hole, and its absorption at that density, in VASP, 2 runs (153 to 154 atoms): 1,648 to 2,203 s each on 16 vCPUs (Intel Xeon).", "LAK ground state, with core levels and field gradients, in VASP, 2 runs (153 to 154 atoms): 480 to 561 s each on 16 vCPUs (Intel Xeon)."]}